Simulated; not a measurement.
{"formula": "MgFe2O4", "space_group": "Cmcm", "property": "electric field gradients and quadrupole couplings", "method": {"name": "r²SCAN+U (U = 2.5 eV on Fe)", "program": "dft", "known_error": "In our tests on 74 crystals, none a known magnet or with a U, 83 quadrupole couplings lay typically 10% from the measured ones, but small ones can be far off, and in four salts with nearly degenerate d orbitals Fe's Mössbauer splittings were mostly 1.6 to 3 times too large."}, "notes": ["The gradients are for atoms at rest. Vzz is the tensor's principal value of largest size. A coupling is the size of eQVzz/h, for the isotope's tabulated quadrupole moment Q (Stone, IAEA, INDC(NDS)-0833, 2021). A site's number counts its element's sites in the structure's order.", "The gradients are those of the magnetic state, whose order, uneven filling of the orbitals or slight distortion can give a site a gradient or an asymmetry that the structure's symmetry forbids. Where it makes a site's atoms differ, the largest is given. An NQR line leaves out the hyperfine field of that order, which would split it.", "The remaining notes are on the crystal's structure and ground state.", "In our tests on oxides, the gap in r²SCAN with a U missed measured ones by 0.5 eV on average, and was about as often too wide as too narrow.", "r²SCAN+U can choose the wrong magnetic order, or give one to a crystal that really has none."], "caution": "Some of these results are doubtful; see the notes after them.", "values": {"sites": {"Mg": {"Vzz_1e21_V_per_m2": 1.93, "asymmetry": 0.46, "Vzz_axis": "along c", "isotope": "25Mg", "quadrupole_coupling_size_MHz": 9.28, "highest_NQR_line_MHz": 2.68}, "Fe": {"Vzz_1e21_V_per_m2": -3.49, "asymmetry": 0.2}, "O1": {"Vzz_1e21_V_per_m2": -6.88, "asymmetry": 0.03, "isotope": "17O", "quadrupole_coupling_size_MHz": 4.26, "highest_NQR_line_MHz": 1.28}, "O2": {"Vzz_1e21_V_per_m2": -3.83, "asymmetry": 0.97, "isotope": "17O", "quadrupole_coupling_size_MHz": 2.37, "highest_NQR_line_MHz": 0.63}, "O3": {"Vzz_1e21_V_per_m2": -1.88, "asymmetry": 0.34, "isotope": "17O", "quadrupole_coupling_size_MHz": 1.17, "highest_NQR_line_MHz": 0.342}}}, "structure": {"cell": {"a": 2.89, "b": 9.626, "c": 9.823}, "sites": [["Mg", "4c", 0, 0.1142, 0.25], ["Fe", "8f", 0, 0.368, 0.0754], ["O", "4a", 0, 0, 0], ["O", "4c", 0, 0.4627, 0.25], ["O", "8f", 0, 0.2735, 0.6158]], "relaxed_in": "r²SCAN+U (U = 2.5 eV on Fe)", "starting_structure": "a calculated one from the Open Quantum Materials Database"}, "ground_state": {"method": "r²SCAN+U", "program": "dft", "energy_above_hull_meV_per_atom": 100, "magnetic_order": "antiferromagnetic"}, "notes_on_the_results": {"notes": ["Where the asymmetry is near 1, Vzz's sign and axis say little.", "The remaining notes are on the crystal's structure and ground state.", "The crystal lies 100 meV per atom above another structure of this formula, one from the Materials Project in space group P4_122."]}, "run_times": {"this_property": ["r²SCAN+U single point with electric field gradients (28 atoms, 160 k-points, spin-polarised): 25 s on 16 vCPUs (AMD EPYC)."]}}